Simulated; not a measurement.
{"formula": "Ag2Cr3NbS8", "space_group": "C2", "property": "relaxed structure and formation energy", "method": {"name": "r²SCAN", "program": "dft", "known_error": "On compounds other than oxides and halides in our tests, it missed measured formation enthalpies by 0.06 eV per atom and volumes by 1.6% on average. Its competing phases and elements may have used one too. Put on one zero, their energies agreed within 0.13 meV per atom in nine of ten, but about one magnetic run in fifty ended in another state."}, "notes": ["A learned potential took the relaxation's first steps, and DFT finished it. No distortion of lower symmetry was looked for, except any that an order of spins or orbitals brings, so the crystal may be unstable against one.", "The hull is built from a list of measured and predicted phases of these elements, in the same method. Most of those were relaxed by a learned potential and then loosely by DFT, which in a few left the potential's cell as it was.", "In our tests the cohesive energies of 22 transition metals missed by 0.4 eV per atom on average, and a compound carries its elements' errors in proportion.", "A label such as Cr1 counts that element's sites, in the structure's order.", "The formation energy is relative to fcc Ag, antiferromagnetic bcc Cr, bcc Nb and orthorhombic S₈.", "The relaxed crystal is itself among the listed phases, one from the Materials Project.", "r²SCAN can choose the wrong magnetic order, or give one to a crystal that really has none."], "caution": "Some of these results are doubtful; see the notes after them.", "values": {"formation_energy_eV_per_atom": -0.866, "energy_above_hull_meV_per_atom": 12, "cohesive_energy_eV_per_atom": 4.17, "band_gap_eV": 0.17, "gap_is_direct": true, "least_direct_gap_eV": 0.17, "density_g_per_cm3": 4.43, "volume_Å3_per_atom": 19.3, "magnetic_order": "ferromagnetic", "kind_of_order_is_decided_in_this_method": false, "net_moment_μB_per_formula_unit": 9.0, "dimensions_of_bonding": 3, "is_polar": true, "nearest_neighbours_Å": {"Nb–S": 2.37, "Cr–S": 2.4, "Ag–S": 2.44}, "neighbours": {"Ag": "4 S (2 at 2.44, 1 at 2.46 and 1 at 2.49 Å) [AgS₄ tetrahedron, angles 104 to 113°]", "Cr1 and Cr2": "6 S at 2.40 to 2.48 Å [CrS₆ octahedron, angles 82 to 100°]", "Nb": "6 S (2 at 2.37, 2 at 2.46 and 2 at 2.60 Å) [NbS₆ octahedron, angles 79 to 104°]", "S1, S2 and S4": "1 Nb at 2.37 to 2.60 Å, 2 Cr at 2.40 to 2.48 Å and 1 Ag at 2.44 to 2.49 Å", "S3": "3 Cr (2 at 2.41 and 1 at 2.42 Å) and 1 Ag at 2.44 Å"}, "shortest_distances_of_other_pairs_Å": {"Cr–Nb": 3.48, "Cr–Cr": 3.62}, "lowest_mixture_of_other_formulas": [{"formula": "AgCrS2", "space_group": "R-3m", "share_of_atoms": 0.571, "formation_energy_eV_per_atom": -0.744, "structure_is_by_analogy": true}, {"formula": "NbS3", "space_group": "P2_1/m", "share_of_atoms": 0.182, "formation_energy_eV_per_atom": -0.947, "structure_is_from": "the Materials Project"}, {"formula": "Cr2S3", "space_group": "R-3", "share_of_atoms": 0.162, "formation_energy_eV_per_atom": -1.044, "structure_is_from": "the Materials Project"}, {"formula": "CrNb4S8", "space_group": "P6_3/mmc", "share_of_atoms": 0.084, "formation_energy_eV_per_atom": -1.31, "structure_is_from": "the Materials Project"}], "energy_above_that_mixture_meV_per_atom": 12}, "structure": {"cell": {"a": 12.443, "b": 7.289, "c": 7.247, "beta": 124.69}, "sites": [["Ag", "4c", 0.1299, 0, 0.8757], ["Cr", "2a", 0, 0.4804, 0], ["Cr", "4c", 0.2494, 0.2348, 0.4968], ["Nb", "2b", 0, 0.5196, 0.5], ["S", "4c", 0.0083, 0.719, 0.2501], ["S", "4c", 0.0158, 0.2645, 0.2657], ["S", "4c", 0.2342, 0.4863, 0.2673], ["S", "4c", 0.2386, 0.4806, 0.712]], "relaxed_in": "r²SCAN", "before_relaxation": {"source": "a calculated one from the Materials Project", "space_group": "C2", "cell": {"a": 12.449, "b": 7.315, "c": 7.282, "beta": 124.51}, "sites": [["Ag", "4c", 0.1324, 0, 0.8803], ["Cr", "2a", 0, 0.4752, 0], ["Cr", "4c", 0.2489, 0.2237, 0.4954], ["Nb", "2b", 0, 0.5239, 0.5], ["S", "4c", 0.01, 0.7175, 0.2472], ["S", "4c", 0.0162, 0.2628, 0.2662], ["S", "4c", 0.2334, 0.4768, 0.2681], ["S", "4c", 0.2378, 0.4713, 0.7083]]}}, "notes_on_the_results": {"notes": ["Through its 4 S, Ag shares corners with 9 Cr and 3 Nb. Through its 6 S, each Cr shares edges with 4 Cr and 2 Nb, and corners with 6 Ag. Through its 6 S, Nb shares edges with 6 Cr, and corners with 6 Ag.", "The AgCrS₂ in the mixture lies 14 meV per atom below a measured form, which is in space group R3m (COD 1534298).", "Another structure of this formula, one from the Materials Project in space group P222_1, is level with the crystal, and has nearly the same volume.", "The magnetic order is undecided, since the lowest states are too close to rank with confidence.", "The gap depends on the order: in r²SCAN and on the same k-points, another state, with opposed spins and no net moment, has a gap that is 0.06 eV wider.", "The band gap is direct, at Γ. Both edges of the gap belong to the majority spin.", "Calculated moments can open a gap as narrow as this crystal's in one that is really a metal, as r²SCAN's do in TaSe₂, though a real gap may also be wider."]}, "run_times": {"relaxation_and_ground_state": ["r²SCAN single point, 5 runs (14 atoms, 48 k-points): from 13 s (light settings) to 26 s (spin-polarised) on 4 vCPUs (AMD EPYC), summing to 1.7 min.", "r²SCAN single point, 12 runs (spin-polarised): from 9 s (14 atoms, 48 k-points, light settings) to 45 s (28 atoms, 72 k-points) on 16 vCPUs (AMD EPYC), summing to 3.9 min.", "r²SCAN relaxation (14 atoms, 4×4×4 k-mesh, spin-polarised, 7 steps): 24 s on 16 vCPUs (AMD EPYC).", "r²SCAN single point with band energies, 2 runs (14 atoms, 144 k-points, spin-polarised): 17 s (bands at 5 k-points) and 45 s (bands at 142 k-points) on 16 vCPUs (AMD EPYC).", "Together these used 92 vCPU-minutes."]}}